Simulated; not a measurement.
{"step": "acac* + O* → CH3C(O)CHC(CH2)O* + OH*", "abbreviations": {"acac": "acetylacetonate, C5H7O2"}, "face": "Mo(321)", "about": "Part of a network of reactions for the thermal atomic layer deposition of Mo on itself. The slab was cut from the crystal at rev-vdW-DF2's lattice (a = 3.149 Å), and is 8.2 Å thick, with its lowest 45% of atoms held. It has narrow (110) terraces, between close-packed steps. In rev-vdW-DF2's tests of this slab with Cl, CO and an adatom, a finer k-mesh than the energies' moved an energy of adsorption by up to 0.02 eV (0.9%), a wider cell (where the site was the same) by 0.010 eV (0.5%), and more held layers by 0.007 eV (0.4%), where the percentages are of those energies' mean size.", "method": "Plane-wave PAW DFT in our DFT code. rev-vdW-DF2 made the structures and vibrations, from starts that learned potentials proposed, and r²SCAN+rVV10, optB88-vdW and RPBE are single points on those structures. optB88-vdW is close kin to rev-vdW-DF2, so their agreement shows little, and RPBE has no dispersion, so it binds large fragments too weakly. A star marks what is adsorbed. Each fragment is alone in its cell on a clean face, where a film that grows is crowded and rough. Energies are electronic, with no zero-point energy unless they say so. The slab is Mo66, with its lowest 30 atoms held, in a cell of 1.11 nm² by 27.5 Å, with a dipole correction. Its k-mesh is 2×2 shifted for structures and 3×3 for energies, which are extrapolated from a Gaussian smearing of 0.2 eV. Each energy had a search for lower electronic states. rev-vdW-DF2's also tested for a magnet, and the other methods have spin only where it found one. Wavenumbers are with the slab held still, so by the reduced mass the stretch of a bond to one of its atoms is too low, by up to about half where that atom is much the lighter. Reactants and products are each at their lowest found, and apart, from runs that aren't among those timed here. Atoms count as bonded within 1.22 times the sum of their covalent radii plus 0.1 Å, and hollows of different stacking aren't told apart.", "search": "The learned potential PET-MAD began 18 scans and 40 guesses with the bonds half made, and refined the lowest, which it also tried at 24 other places. Another learned potential climbed from 32 copies of the lowest tops. DFT tried 2 of the lowest paths, and a lower one may exist. Moves between sites and conformers are taken to be faster than the step. One calculator jumped between all these structures, which is the likely cause of any warning on its trajectory's energy.", "known_errors": ["Against 15 barriers of small molecules on Ru, Rh, Ir and NiAl, derived from measurements (three are those of functionals that match molecular beams, one of them RPBE), the mean absolute error was 0.41 eV (46% of the mean size) in rev-vdW-DF2, 0.50 (55%) in r²SCAN+rVV10, 0.35 (39%) in optB88-vdW and 0.16 (18%) in RPBE. On average rev-vdW-DF2 put the 7 from the gas 0.56 eV (77%) too low, the 5 splittings on the surface 0.29 eV (31%) too low and the 3 recombinations 0.28 eV (22%) too high. In rev-vdW-DF2, 29 differences between them of over 0.2 eV (0.87 on average) were 58% off, and 86% had the right sign. So rev-vdW-DF2 missed our pass mark (0.2 eV and 25%, with differences under 50% off and 85% right in sign). RPBE met it. Trends between faces are barely tested. No measured case had a halogen, a precursor or a large ligand, or was on Mo or a silicide.", "A random 162 steps were searched again on PET-MAD alone, about three times as hard and from another seed. In rev-vdW-DF2 its top was over 0.1 eV lower (about 14% of a typical barrier) in 24, and that much higher in 11. Only 10 of the lower ones were converged saddles that lead to the products, and those were at most 0.5 eV lower.", "As a test of the program alone, VASP made r²SCAN+rVV10 single points on the same structures for 1099 steps of smaller fragments without spin. Its barriers differed from our DFT code's by a mean 0.004 eV (0.6% of their mean size), and by at most 0.03."], "outcome": "The top is a saddle that was converged on DFT's forces, with a negative curvature along its mode. DFT relaxations from its two sides gave the structures before and after it. Those could stop at 0.05 eV/Å, so either may be a shelf and no true minimum.", "top_above_the_reactants_eV": {"rev-vdW-DF2": 1.26, "r²SCAN+rVV10": 1.33, "optB88-vdW": 1.14, "RPBE": 1.04, "range": "0.29 eV, 24% of their mean size (0.19 eV without RPBE)"}, "reaction_energy_eV": {"rev-vdW-DF2": 0.14, "r²SCAN+rVV10": 0.08, "optB88-vdW": 0.2, "RPBE": 0.19, "range": "0.12 eV, 79% of their mean size (0.12 eV without RPBE)", "signs": "agree"}, "rates": {"about": "By transition-state theory, at kT/h over the highest in free energy of the top and the two sides, with no tunnelling, diffusion or count of equivalent paths. Where two fragments meet, a constant is per site, and is to be multiplied by both coverages. The adsorbate's atoms vibrate harmonically on a rigid slab, with imaginary modes and those under 50 cm⁻¹ raised to that, which understates the entropy of what is loosely bound.", "°C": [200, 300, 400], "forward": {"rev-vdW-DF2_zero_point_change_to_the_top_eV": -0.06, "rev-vdW-DF2_prefactor_over_the_top_at_300_°C_per_s": "1.2e+13", "log10_rate_constant_per_s": {"rev-vdW-DF2": [0.3, 2.5, 4.1], "r²SCAN+rVV10": [-0.5, 1.9, 3.6], "optB88-vdW": [1.6, 3.6, 5.0], "RPBE": [2.6, 4.4, 5.7], "range": [3.1, 2.5, 2.1], "range_without_RPBE": [2.1, 1.7, 1.4]}}, "backward": {"rev-vdW-DF2_zero_point_change_to_the_top_eV": -0.03, "rev-vdW-DF2_prefactor_over_the_top_at_300_°C_per_s": "1.5e+13", "log10_rate_constant_per_s": {"rev-vdW-DF2": [1.6, 3.6, 5.0], "r²SCAN+rVV10": [0.3, 2.5, 4.1], "optB88-vdW": [3.5, 5.2, 6.4], "RPBE": [4.4, 6.0, 7.0], "range": [4.1, 3.5, 2.9], "range_without_RPBE": [3.2, 2.7, 2.3]}}}, "in_rev-vdW-DF2": {"apart": {"acac*": "C to 1 Mo; O to 2 Mo (×2); C to 2 Mo (×2)", "O*": "O to 3 Mo", "CH3C(O)CHC(CH2)O*": "C to 2 Mo (×3); C to 1 Mo; O to 2 Mo (×2)", "OH*": "O to 2 Mo"}, "along_the_path": {"before": {"eV_against_the_top_on_the_structures_mesh": -1.01, "parting_C1–H3_Å": 1.11, "forming_H3–O15_Å": 2.9, "bonded": "O to 2 Mo (×2); O to 3 Mo"}, "top": {"eV_against_the_top_on_the_structures_mesh": 0.0, "parting_C1–H3_Å": 1.46, "forming_H3–O15_Å": 1.19, "bonded": "O to 2 Mo (×2); O to 3 Mo"}, "after": {"eV_against_the_top_on_the_structures_mesh": -0.13, "parting_C1–H3_Å": 2.04, "forming_H3–O15_Å": 1.0, "bonded": "O to 2 Mo (×2); O to 3 Mo"}}, "at_the_top": {"bonds_to_the_slab_Å": {"O6–Mo(s)": [2.13, 2.16], "O14–Mo(s)": [2.11, 2.13], "O15–Mo(s)": [2.07, 2.11, 2.2]}, "own_bonds_Å": {"C1–C5": 1.4, "C5–O6": 1.34, "C5–C7": 1.44, "C7–C9": 1.37, "C9–C10": 1.49, "C9–O14": 1.34, "H3–O15": 1.19}, "bader_charge_e": -1.88, "bader_charges_e": {"C1": -0.17, "C5": 0.58, "O6": -1.17, "C7": -0.02, "C9": 0.59, "C10": 0.03, "O14": -1.19, "O15": -1.16}, "work_function_eV": {"clean": 4.45, "with_it": 3.77}, "d_band_centre_of_the_bonded_atoms_when_clean_eV": -0.18, "largest_move_of_a_slab_atom_Å": 0.17, "wavenumbers_cm-1": "1176i 47 105 122 146 172 200 216 253 299 309 325 350 418 465 534 552 596 638 669 677 776 903 922 948 994 1014 1017 1161 1199 1232 1270 1332 1359 1368 1414 1422 1494 1584 2923 2979 3004 3049 3105 3113", "structure_Å": "C1 0.00 0.00 2.64; H2 0.60 -0.84 2.29; H3 0.00 0.79 1.41; H4 0.43 0.62 3.43; C5 -1.39 -0.10 2.57; O6 -1.93 -0.99 1.71; C7 -2.26 0.80 3.27; H8 -1.85 1.26 4.17; C9 -3.49 1.23 2.87; C10 -4.32 2.21 3.64; H11 -4.47 3.12 3.04; H12 -5.31 1.78 3.85; H13 -3.84 2.48 4.59; O14 -4.03 0.86 1.71; O15 0.01 1.26 0.32; Mo(s) -3.21 -0.32 0.15; Mo(s) -1.15 -2.16 0.07; Mo(s) -5.18 1.63 0.08; Mo(s) -1.16 0.52 -1.39; Mo(s) -0.16 3.06 -0.68; Mo(s) 1.84 1.07 -0.72"}}, "run_times": ["a search for a fragment's poses with the learned potential PET-MAD (80 atoms): 664 s on 16 vCPUs (Intel Xeon).", "a search for a step's saddles with the learned potential PET-MAD (81 atoms): 480 s on 16 vCPUs (AMD EPYC).", "rev-vdW-DF2 search for a saddle and its ends in our DFT code, with the learned potential PET-MAD choosing the steps (81 atoms): 590 s on 16 vCPUs (AMD EPYC).", "rev-vdW-DF2 relaxation of a slab in our DFT code (66 atoms): 29 s on 16 vCPUs (AMD EPYC).", "rev-vdW-DF2 single point on a slab in our DFT code, with a search for lower electronic states, 3 runs (66 to 81 atoms): 27 to 440 s each on 16 vCPUs (AMD EPYC, Intel Xeon).", "r²SCAN+rVV10 single point on a slab in our DFT code, with a search for lower electronic states, 2 runs (66 to 81 atoms): 148 to 185 s each on 16 vCPUs (AMD EPYC).", "optB88-vdW single point on a slab in our DFT code, with a search for lower electronic states, 2 runs (66 to 81 atoms): 40 to 99 s each on 16 vCPUs (AMD EPYC, Intel Xeon).", "RPBE single point on a slab in our DFT code, with a search for lower electronic states, 2 runs (66 to 81 atoms): 35 to 62 s each on 16 vCPUs (AMD EPYC).", "searches for saddles and their ends with a learned potential, and not DFT (81 atoms): 23 s on one shared H100.", "rev-vdW-DF2 force constants of an adsorbate by finite differences in our DFT code, 3 runs (81 atoms): 1,074 to 1,719 s each on 16 vCPUs (Intel Xeon)."]}